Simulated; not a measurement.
{"formula": "Na2CuIrF7", "space_group": "Imma", "property": "electric field gradients and quadrupole couplings", "method": {"name": "r²SCAN", "program": "dft", "known_error": "These runs use the DFT code's usual PAW data, as the ground state did."}, "notes": ["The gradients are for atoms at rest. Vzz is the tensor's principal value of largest size. A coupling is the size of eQVzz/h, for the isotope's tabulated quadrupole moment Q (Stone, IAEA, INDC(NDS)-0833, 2021). A site's number counts its element's sites in the structure's order.", "Spin–orbit coupling is left out, which can move the gradients at and beside Ir. In our tests it moved some heavy elements' by next to nothing, and Bi's in Bi₂Se₃ by over half.", "The gradients are those of the magnetic state, whose order, uneven filling of the orbitals or slight distortion can give a site a gradient or an asymmetry that the structure's symmetry forbids. Where it makes a site's atoms differ, the largest is given. An NQR line leaves out the hyperfine field of that order, which would split it.", "The remaining notes are on the crystal's structure and ground state.", "The ground state's two gaps alone don't show whether spin–orbit coupling has inverted the bands.", "With spin–orbit coupling a gap in r²SCAN is usually too narrow, unless the bands are inverted, so it needn't be nearer the real one than the gap without.", "r²SCAN can choose the wrong magnetic order, or give one to a crystal that really has none."], "caution": "The crystal's structure or ground state is in some doubt; see the notes after the results.", "values": {"sites": {"Na1": {"Vzz_1e21_V_per_m2": 1.45, "asymmetry": 0.7, "isotope": "23Na", "quadrupole_coupling_size_MHz": 3.64, "highest_NQR_line_MHz": 1.96}, "Na2": {"Vzz_1e21_V_per_m2": 0.93, "asymmetry": 0.08, "isotope": "23Na", "quadrupole_coupling_size_MHz": 2.33, "highest_NQR_line_MHz": 1.17}, "Cu": {"Vzz_1e21_V_per_m2": 25.5, "asymmetry": 0.1, "isotope": "63Cu", "quadrupole_coupling_size_MHz": 136, "highest_NQR_line_MHz": 68.0}, "Ir": {"Vzz_1e21_V_per_m2": -6.97, "asymmetry": 0.52, "Vzz_axis": "at 64° to its shortest bond (to F)", "isotope": "191Ir", "quadrupole_coupling_size_MHz": 138, "highest_NQR_line_MHz": 71.7}, "F1": {"Vzz_1e21_V_per_m2": 13.5, "asymmetry": 0.19}, "F2": {"Vzz_1e21_V_per_m2": 15.0, "asymmetry": 0.02}, "F3": {"Vzz_1e21_V_per_m2": 14.1, "asymmetry": 0.36}}}, "structure": {"cell": {"a": 7.155, "b": 10.46, "c": 7.434}, "sites": [["Na", "4a", 0, 0, 0], ["Na", "4c", 0.25, 0.25, 0.25], ["Cu", "4d", 0.25, 0.25, 0.75], ["Ir", "4b", 0, 0, 0.5], ["F", "4e", 0, 0.25, 0.8236], ["F", "8h", 0, 0.0974, 0.2653], ["F", "16j", 0.2163, 0.1177, 0.5455]], "relaxed_in": "r²SCAN", "starting_structure": "a calculated one from the Open Quantum Materials Database"}, "ground_state": {"method": "r²SCAN", "program": "dft", "energy_above_hull_meV_per_atom": 29, "magnetic_order": "antiferromagnetic"}, "notes_on_the_results": {"notes": ["By Löwdin's projections in the DFT code, Ir's d orbitals hold 7.11 electrons, and dxy + dx²−y² − (dxz + dyz)/2 − dz² is −0.41, with z along the axis of Vzz. These counts move charge from anions to cations, so they compare only between sites with like neighbours, and to about 0.03 electron. A positive imbalance makes Vzz more positive, but uneven p orbitals, which aren't counted, often outweigh it.", "The gradient at Ir is less sure than the known error says.", "The remaining notes are on the crystal's structure and ground state.", "Without a U, the gap in r²SCAN of a compound with moments on an open d shell can be several times too narrow."]}, "run_times": {"this_property": ["r²SCAN single point with electric field gradients (22 atoms, 144 k-points, spin-polarised): 2.3 min on 4 vCPUs (Intel Xeon).", "r²SCAN single point (22 atoms, 144 k-points, spin-polarised): 46 s on 16 vCPUs (Intel Xeon).", "Together these used 21 vCPU-minutes."]}}